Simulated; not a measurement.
{"formula": "Bi4Se5S", "space_group": "C2/m", "property": "a calculation that gave no result", "of": {"calculation": "an absorption spectrum with spin–orbit coupling", "settings": {"gap": "HSE06", "wavelength": 589, "thickness": 500}}, "method": {"name": "an absorption spectrum with spin–orbit coupling, for the crystal as relaxed in r²SCAN+rVV10", "program": "dft"}, "notes": ["The remaining notes are on the crystal's structure and ground state.", "The ground state's two gaps alone don't show whether spin–orbit coupling has inverted the bands.", "Without spin–orbit coupling, the gap in r²SCAN+rVV10 of a compound of Pb, Bi or Po can be far wider than the real one, as it is in PbTe and Bi₂Te₃.", "With spin–orbit coupling a gap in r²SCAN+rVV10 is usually too narrow, unless the bands are inverted, so it needn't be nearer the real one than the gap without."], "structure": {"cell": {"a": 18.18, "b": 4.14, "c": 8.152, "beta": 104.35}, "sites": [["Bi", "4i", 0.1759, 0, 0.591], ["Bi", "4i", 0.485, 0, 0.2377], ["Se", "2a", 0, 0, 0], ["Se", "4i", 0.3333, 0, 0.6702], ["Se", "4i", 0.3331, 0, 0.156], ["S", "2c", 0, 0, 0.5]], "relaxed_in": "r²SCAN+rVV10", "starting_structure": "a calculated one from the Alexandria database"}, "ground_state": {"method": "r²SCAN+rVV10", "program": "dft", "energy_above_hull_meV_per_atom": 87, "magnetic_order": "none"}, "notes_on_the_results": {"notes": ["With spin–orbit coupling r²SCAN's bands have no gap, against 0.32 eV without it, and a metal's spectrum with the coupling hasn't been set up here."]}, "run_times": {"this_calculation": ["r²SCAN single point, 2 runs (10 atoms): 11 s (36 k-points) and 20 s (135 k-points) on 4 vCPUs (AMD EPYC).", "r²SCAN single point with band energies, 2 runs (10 atoms, 96 k-points): 12 s (bands at 48 k-points) and 16 s (bands at 158 k-points) on 16 vCPUs (AMD EPYC).", "r²SCAN single point with band energies, 2 runs (10 atoms, 96 k-points): 22 s (bands at 15 k-points) and 24 s (bands at 30 k-points) on 4 vCPUs (AMD EPYC).", "r²SCAN+SOC single point with band energies (10 atoms, 60 k-points, with a search for the band edges over many further k-points): 18 s on 16 vCPUs (AMD EPYC).", "Together these used 17 vCPU-minutes."]}}